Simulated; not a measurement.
{"formula": "YSF", "space_group": "P4/nmm", "property": "point defect", "of": {"defect": "Zr on Y's site"}, "method": {"name": "r²SCAN supercell at one k-point, searched from several starting structures in PBEsol, corrected for its size, and set against HSE06's band edges", "program": "VASP 6.6.1, with our DFT code for the band edges and the permittivity, and pydefect 0.10.1 for the correction", "known_error": "Twenty donors' levels were 0.15 eV from measured ones on average, but the seven deeper than 0.1 eV were 0.4 off and the worst 1.4; formation energies were 0.5 eV off for Schottky and Frenkel pairs, nearly all in halides, and a like calculation of neutral oxygen vacancies was 0.8 eV off."}, "notes": ["Charges from +1 to −1 were calculated, in a supercell of 48 atoms whose images lie 10.2 Å apart. There, at one mean-value k-point, away from Γ, VASP relaxed ten defect structures with PBEsol, and then, with r²SCAN, the best at each charge that the defect held. A relaxation stops, often at its first step in the second functional, once it is predicted to gain under 4 meV more in the first or 8 meV in the second, and that gain is counted. One that runs out of steps may have up to 50 meV left. The size correction (after Kumagai and Oba) uses a static permittivity of 14.4 to 16.1 by axis.", "Only the nearest neighbours are listed, so longer bonds may be left out.", "The remaining notes are on the crystal's structure and ground state.", "The gap in r²SCAN is typically 20 to 30% too narrow, by our tests."], "caution": "Some of these results are doubtful; see the notes after them.", "values": {"host_band_gap_eV": 2.28, "stable_charges": [1, 0], "further_charges_may_be_stable": true, "transition_levels": [{"charges": "+1/0", "above_valence_band_eV": 2.17, "below_conduction_band_eV": 0.11, "kind": "electron localised at the defect"}], "formation_energy_with_fermi_level_at_valence_band_top_eV": {"+1": -1.17, "0": 1.0}, "formation_energy_with_fermi_level_in_mid_gap_eV": -0.03, "growth_for_these_energies": {"favours_the_defect": "most", "chemical_potentials_from_elements_at_0_K_eV": {"Zr": -1.82, "Y": -3.26}, "in_equilibrium_with": ["solid YF₃ from the Materials Project", "solid Zr₂S₃ (structure by analogy)"]}, "unpaired_electrons": {"+1": 0, "0": 1}}, "structure": {"origin_choice": 2, "cell": {"a": 3.777, "c": 6.822}, "sites": [["Y", "2c", 0.25, 0.25, 0.227], ["S", "2c", 0.25, 0.25, 0.6457], ["F", "2a", 0.75, 0.25, 0]], "relaxed_in": "r²SCAN", "starting_structure": "a calculated one from the Materials Project"}, "ground_state": {"method": "r²SCAN", "program": "our DFT code", "energy_above_hull_meV_per_atom": 0, "magnetic_order": "none"}, "notes_on_the_results": {"notes": ["Aligned by the mean electrostatic potential, HSE06's valence-band top lies 0.38 eV below r²SCAN's, and its conduction-band bottom 0.12 eV above r²SCAN's, whose gap is 1.78 eV with the supercell's settings. Unless it is said below, a deep level stays put while those edges move, so its depth changes by that edge's shift.", "At the level (+1/0) the electron is localised on a single Zr (one with 4 F and 5 S neighbours). Its energy is taken from the orbital that it fills, in the distorted cell with that orbital empty, since r²SCAN would spread it out, and moves with the conduction-band bottom from r²SCAN to HSE06. It isn't known whether the defect can turn negative, since no starting structure put a second electron into the first one's distortion.", "At a charge of +1, it has 4 F at 2.40 Å and 5 S at 2.68 to 2.73 Å, where Y had 4 F at 2.44 Å and 5 S at 2.81 to 2.86 Å. At a charge of 0 the defect has the localised electron. 60% of its orbital is on one Zr. The Zr's 4 bonds to F, of 2.40 Å, lengthen by 0.14 Å, and its 5 bonds to S, of 2.68 to 2.73 Å, change by between −0.09 and +0.02 Å.", "Where Zr has a partly filled d or f shell, its levels are less sure, since r²SCAN misplaces such a shell. At a charge of −1 the extra electrons spread widely from each of the search's usual starting structures that settled in PBEsol, whose conduction band lies too low. So four distorted starting structures were relaxed again at a k-point where that band lies 0.84 eV higher. None gave a settled structure with those electrons localised in the gap. A DX centre isn't ruled out.", "These further numbers aren't settled. The distortion that traps the electron costs 0.47 eV, so that its light would peak at 1.70 eV.", "F₂ is taken as no richer than at 1000 K and 1 bar, and all else is at 0 K. With the Fermi level less than 1.17 eV above the valence-band top its energy is below zero, so it would form until it had pushed the Fermi level back.", "The remaining notes are on the crystal's structure and ground state.", "Only estimates put some other structures of this formula higher, so one may still be lower. They rest partly on a stored DFT result in our DFT code's r²SCAN, and partly on a structure that a learned potential relaxed, and DFT didn't."]}, "run_times": {"this_property": ["Our DFT code, r²SCAN single point (6 atoms, 100 k-points): 4 s on 4 vCPUs (AMD EPYC).", "Our DFT code, HSE06 single point (6 atoms, 108 k-points): 10 s on 16 vCPUs (AMD EPYC).", "Our DFT code, r²SCAN single point with band energies (6 atoms, 216 k-points, bands at 4 k-points): 6 s on 4 vCPUs (AMD EPYC).", "Our DFT code, r²SCAN DFPT Γ-point phonons, permittivity and Born charges with their ground state (6 atoms, 150 k-points, further k-points of its own for the field's response): 30 s on 4 vCPUs (AMD EPYC).", "pydefect, finite-size charge corrections, 15 runs: 2 to 3 s each on 4 vCPUs, summing to 39 s.", "Its runs, timed or not, include those on the perfect crystal, and any on an element, but not those behind its hull of competing phases."]}}